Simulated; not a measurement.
{"material": "amorphous SiO₂/largely crystalline HfO₂ with an oxide layer of 50% Li and 50% U", "family": "dipole layers between amorphous silica and largely crystalline hafnia", "design": {"dopant": "Li", "codopant": "U", "share": 50}, "added_cations_1e14_per_cm2": {"Li": 3.63, "U": 3.63}, "method": "Learned potentials made this structure. NEP89 quenched the two films, and PET-MAD relaxed them, and then, with every mass set to 25 u, melted the middle of the stack at 5000 K, held it at 3200 K for 4.5 ps, cooled it to 1400 K in 9 ps and then to 100 K, and relaxed it. r²SCAN at 500 eV (PAW, Γ point, dipole correction) then relaxed it for up to 12 steps, towards 0.12 eV/Å. Atoms tagged 0 stayed where the potentials put them, and those tagged 2 moved as one body. The undoped stacks' and crystalline oxides' values were calculated beforehand in the DFT code, with the same PAW files. A threshold shift is the vacuum step of a blank, which is the same stack with a layer of HfO₂, less this stack's.", "check_against_measurements": "This method missed its check: for six elements, differences between mean shifts were 0.32 V off, where 0.25 was allowed and predicting no change gives 0.44. That supports a large change's direction, and not its size. The other quantities are unchecked. No measured shift was compared for Li. No measured shift was compared for U.", "limits": "There is no silicon channel, gate metal or fixed charge, and the layer was put at the interface by hand. The potentials have no explicit long-range electrostatics. PET-MAD's energies favour large dipoles more than r²SCAN's do, so it probably exaggerates differences between layers. The slab's free faces can set its gap. The melt's height is fixed by an assumed volume for each oxide, which the added thickness mostly repeats.", "note": "This is one small glass. Its step scatters from glass to glass by 0.6 to 1.2 V, depending on the layer, so only the mean of many is a prediction. A state's shares are as the DFT code divides it among the atoms, and another division would give other shares.", "zero_of_the_shifts": "The blank only adds HfO₂ to HfO₂, which should shift nothing, yet its vacuum step lies 0.26 ± 0.05 V from that of the stack with no layer, for an unknown cause. So the zero of these shifts is unsure by about that much, and those from the blank were mostly more negative than the measured ones.", "threshold_shift_of_all_cells_V": {"mean": -0.603, "standard_error": 0.077, "cells": 122, "mean_from_the_stack_with_no_layer": -0.338}, "r2SCAN": {"vacuum_step_hafnia_less_silica_eV": -1.389, "slab_gap_eV": 1.815, "highest_filled_state_shares": {"O": 0.76, "Si": 0.0, "Hf": 0.0, "Li": 0.0, "U": 0.23}, "lowest_empty_state_shares": {"O": 0.1, "Si": 0.0, "Hf": 0.0, "Li": 0.01, "U": 0.89}, "threshold_shift_V": 0.099, "largest_force_left_eV_per_angstrom": 0.098, "dopants": {"Li": {"effective_coordination_number": 3.05, "oxygen_bond_angstrom": 2.001, "share_of_its_oxygens_on_Si": 0.42, "share_of_its_oxygens_on_Hf": 0.5}, "U": {"effective_coordination_number": 3.72, "oxygen_bond_angstrom": 1.952, "share_of_its_oxygens_on_Si": 0.24, "share_of_its_oxygens_on_Hf": 0.35}}, "Si_O_Si_bridges": 44, "oxygens_on_one_Si": 8, "O_O_bonds": 0}, "structure_from_the_learned_potentials": {"cell_angstrom": [10.5, 10.5, 29.0], "elements": "O O O Si O Si Si Si Si O O O Si O O Si O O Si O Si O O Si O Si O Si O Si O O O O O Si O O Si O Si O O O O O O Si O O O O O O O Si O Si Si Si Si O Si O O O O O Si O O O O Hf O Hf Hf O O O O O O O O O Hf Hf O O O Hf O Hf O O O O Hf O Hf O O O Hf O Hf Hf O O O O Hf Hf Hf O Hf Hf O Hf O O O Hf Hf Hf O O O Hf O Hf O O O O O O O O Hf O O O Li U O U O O O O O O O Li O O O Li U O O O Li U", "tags": "1010011110010111110000110000100011111101010100100001000111101011010101002212212212222111212111222221221121112122122111121111221212211121211112221111111111111111111111", "positions_angstrom": [[2.881, 5.599, 10.189], [8.64, 5.703, 7.545], [2.363, 9.872, 9.049], [5.654, 4.928, 6.736], [6.681, 10.021, 8.845], [6.008, 0.952, 9.085], [1.911, 10.073, 16.306], [2.385, 6.677, 11.326], [1.723, 4.864, 9.275], [6.353, 4.644, 8.182], [8.553, 8.902, 7.427], [0.208, 3.546, 14.957], [1.719, 0.686, 8.526], [6.967, 1.887, 9.993], [7.183, 6.037, 11.596], [9.107, 9.927, 11.644], [4.619, 0.78, 9.87], [0.781, 2.522, 12.494], [2.967, 1.622, 5.957], [2.766, 3.223, 5.646], [8.082, 9.222, 8.924], [2.188, 3.916, 8.015], [7.622, 7.819, 9.668], [1.517, 2.459, 11.073], [8.873, 7.211, 5.398], [7.969, 4.474, 8.392], [9.904, 9.843, 5.386], [2.728, 4.519, 6.6], [9.317, 4.864, 12.503], [0.227, 0.651, 5.927], [0.451, 7.987, 6.768], [4.494, 1.259, 5.464], [8.113, 0.695, 12.015], [9.135, 9.915, 9.973], [8.404, 4.453, 9.936], [2.824, 8.408, 9.303], [1.189, 1.451, 9.843], [6.036, 8.395, 11.824], [8.563, 2.838, 6.004], [3.071, 2.081, 11.501], [8.208, 5.837, 5.975], [7.333, 3.344, 12.126], [2.876, 1.287, 7.551], [5.567, 1.476, 12.215], [8.455, 3.114, 7.618], [5.592, 3.574, 5.87], [1.108, 6.209, 12.164], [9.53, 8.482, 6.214], [0.432, 0.506, 7.543], [6.58, 5.996, 5.927], [1.726, 0.815, 5.265], [1.793, 7.912, 10.451], [4.114, 5.325, 6.861], [0.811, 6.047, 8.554], [7.326, 1.817, 5.589], [7.333, 7.608, 11.257], [3.87, 9.983, 12.004], [4.238, 0.97, 11.431], [4.471, 8.533, 11.538], [1.43, 6.865, 7.302], [7.036, 1.831, 11.616], [1.761, 5.754, 6.151], [8.084, 4.679, 11.522], [1.092, 3.89, 10.384], [8.563, 4.352, 5.319], [4.194, 6.571, 17.79], [5.712, 1.647, 7.703], [4.312, 8.358, 9.919], [5.797, 2.002, 6.132], [9.409, 10.172, 17.792], [2.737, 7.598, 7.932], [9.898, 2.016, 5.623], [8.314, 3.049, 21.922], [9.788, 10.048, 23.306], [1.518, 10.052, 17.96], [9.79, 3.048, 23.306], [1.951, 8.298, 22.203], [9.457, 6.478, 18.006], [0.584, 4.796, 23.674], [3.064, 6.548, 21.918], [1.651, 3.04, 18.207], [5.785, 6.55, 21.724], [8.643, 1.3, 23.735], [3.392, 4.798, 23.732], [8.312, 6.551, 21.922], [2.819, 4.785, 16.314], [5.52, 3.05, 19.587], [2.987, 1.336, 18.406], [0.583, 8.299, 23.677], [4.431, 8.196, 19.812], [5.784, 10.048, 21.725], [5.535, 10.018, 19.598], [8.126, 4.625, 16.207], [0.299, 6.553, 19.601], [0.537, 3.048, 21.718], [5.832, 1.298, 23.681], [3.066, 3.048, 21.918], [8.643, 8.3, 23.735], [4.538, 3.047, 23.308], [6.942, 1.363, 20.018], [7.201, 1.3, 22.21], [3.39, 1.299, 23.732], [4.409, 4.817, 19.761], [1.688, 1.211, 20.043], [7.202, 4.799, 22.208], [8.208, 1.54, 16.219], [5.563, 6.537, 19.569], [0.278, 10.057, 19.596], [0.535, 10.047, 21.719], [6.821, 3.093, 17.992], [0.535, 6.549, 21.72], [8.644, 4.801, 23.734], [8.155, 8.248, 18.315], [7.199, 8.3, 22.212], [1.953, 4.797, 22.203], [5.502, 4.73, 15.406], [2.879, 4.737, 18.399], [2.979, 8.227, 18.34], [2.614, 8.602, 16.257], [4.535, 10.048, 23.309], [1.687, 8.368, 20.017], [6.951, 6.554, 18.125], [1.664, 4.792, 20.089], [8.256, 4.834, 18.425], [1.952, 1.299, 22.202], [9.788, 6.549, 23.306], [1.71, 6.512, 18.193], [5.832, 4.798, 23.679], [9.669, 4.84, 19.913], [4.535, 6.547, 23.309], [5.787, 3.048, 21.724], [8.195, 1.344, 18.371], [6.943, 4.763, 20.041], [6.934, 8.283, 20.057], [3.39, 8.298, 23.73], [4.143, 3.0, 17.967], [0.583, 1.299, 23.674], [3.615, 7.305, 12.194], [0.58, 10.243, 15.384], [0.119, 6.369, 14.552], [0.262, 3.052, 19.638], [3.063, 10.049, 21.919], [8.312, 10.049, 21.922], [5.831, 8.298, 23.684], [10.404, 7.775, 12.868], [3.77, 6.179, 15.401], [6.941, 10.018, 18.118], [6.852, 3.308, 15.678], [5.57, 2.068, 15.327], [9.646, 8.35, 19.709], [8.57, 8.24, 16.232], [9.65, 1.229, 19.835], [10.379, 9.972, 12.582], [7.5, 10.043, 14.454], [4.046, 10.033, 18.22], [9.512, 6.516, 16.046], [4.861, 7.438, 14.772], [4.445, 1.337, 19.877], [9.327, 3.075, 18.194], [3.719, 2.57, 15.853], [0.643, 4.716, 13.618], [2.844, 5.191, 13.875], [8.562, 8.376, 12.021], [2.765, 0.955, 16.299], [0.748, 0.839, 13.426], [8.906, 10.097, 15.568]]}, "structure_after_r2SCAN": {"cell_angstrom": [10.5, 10.5, 29.0], "elements": "O O O Si O Si Si Si Si O O O Si O O Si O O Si O Si O O Si O Si O Si O Si O O O O O Si O O Si O Si O O O O O O Si O O O O O O O Si O Si Si Si Si O Si O O O O O Si O O O O Hf O Hf Hf O O O O O O O O O Hf Hf O O O Hf O Hf O O O O Hf O Hf O O O Hf O Hf Hf O O O O Hf Hf Hf O Hf Hf O Hf O O O Hf Hf Hf O O O Hf O Hf O O O O O O O O Hf O O O Li U O U O O O O O O O Li O O O Li U O O O Li U", "tags": "1010011110010111110000110000100011111101010100100001000111101011010101002212212212222111212111222221221121112122122111121111221212211121211112221111111111111111111111", "positions_angstrom": [[2.887, 5.599, 10.189], [8.64, 5.703, 7.545], [2.35, 9.872, 9.061], [5.654, 4.928, 6.736], [6.681, 10.021, 8.845], [6.01, 0.952, 9.082], [1.922, 9.695, 16.26], [2.394, 6.667, 11.34], [1.728, 4.866, 9.276], [6.353, 4.644, 8.182], [8.553, 8.902, 7.427], [0.1, 3.394, 14.851], [1.719, 0.686, 8.526], [6.973, 1.883, 9.993], [7.162, 6.008, 11.586], [9.079, 9.893, 11.654], [4.626, 0.779, 9.878], [0.756, 2.459, 12.462], [2.967, 1.622, 5.957], [2.766, 3.223, 5.646], [8.082, 9.222, 8.924], [2.188, 3.916, 8.015], [7.62, 7.809, 9.654], [1.526, 2.44, 11.057], [8.873, 7.211, 5.398], [7.969, 4.474, 8.392], [9.904, 9.843, 5.386], [2.728, 4.519, 6.6], [9.355, 4.894, 12.429], [0.227, 0.651, 5.927], [0.451, 7.987, 6.768], [4.494, 1.259, 5.464], [8.072, 0.651, 12.043], [9.123, 9.91, 9.987], [8.404, 4.431, 9.931], [2.824, 8.407, 9.303], [1.179, 1.453, 9.832], [6.047, 8.383, 11.81], [8.563, 2.838, 6.004], [3.068, 2.062, 11.507], [8.208, 5.837, 5.975], [7.385, 3.313, 12.148], [2.876, 1.287, 7.551], [5.565, 1.501, 12.216], [8.455, 3.114, 7.618], [5.592, 3.574, 5.87], [1.132, 6.222, 12.199], [9.53, 8.482, 6.214], [0.432, 0.506, 7.543], [6.58, 5.996, 5.927], [1.726, 0.815, 5.265], [1.806, 7.903, 10.458], [4.114, 5.325, 6.861], [0.811, 6.047, 8.554], [7.326, 1.817, 5.589], [7.329, 7.578, 11.237], [3.893, 9.978, 12.017], [4.246, 0.964, 11.435], [4.482, 8.526, 11.533], [1.43, 6.865, 7.302], [7.04, 1.818, 11.61], [1.761, 5.754, 6.151], [8.087, 4.665, 11.511], [1.117, 3.888, 10.404], [8.563, 4.352, 5.319], [4.157, 6.196, 17.788], [5.712, 1.647, 7.703], [4.313, 8.368, 9.916], [5.797, 2.002, 6.132], [9.393, 9.828, 17.644], [2.737, 7.598, 7.932], [9.898, 2.016, 5.623], [8.263, 2.667, 21.871], [9.737, 9.666, 23.256], [1.496, 9.657, 17.908], [9.739, 2.666, 23.256], [1.9, 7.916, 22.152], [9.402, 6.099, 17.959], [0.533, 4.414, 23.623], [3.013, 6.166, 21.868], [1.609, 2.66, 18.161], [5.734, 6.168, 21.674], [8.592, 0.918, 23.684], [3.341, 4.416, 23.682], [8.261, 6.17, 21.872], [2.791, 4.446, 16.254], [5.473, 2.676, 19.532], [2.954, 0.963, 18.37], [0.532, 7.917, 23.626], [4.382, 7.825, 19.791], [5.733, 9.667, 21.675], [5.503, 9.646, 19.555], [8.084, 4.285, 16.169], [0.252, 6.178, 19.546], [0.486, 2.666, 21.668], [5.781, 0.916, 23.631], [3.015, 2.667, 21.867], [8.592, 7.919, 23.684], [4.487, 2.665, 23.258], [6.896, 1.001, 19.953], [7.15, 0.918, 22.16], [3.34, 0.917, 23.681], [4.351, 4.434, 19.721], [1.641, 0.826, 19.991], [7.152, 4.417, 22.158], [8.168, 1.175, 16.145], [5.506, 6.155, 19.53], [0.253, 9.677, 19.556], [0.484, 9.665, 21.669], [6.774, 2.708, 17.896], [0.484, 6.167, 21.669], [8.593, 4.419, 23.683], [8.095, 7.838, 18.254], [7.148, 7.918, 22.161], [1.902, 4.415, 22.152], [5.441, 4.354, 15.471], [2.834, 4.367, 18.345], [2.944, 7.859, 18.325], [2.641, 8.23, 16.217], [4.484, 9.666, 23.259], [1.64, 7.998, 19.976], [6.899, 6.166, 18.083], [1.611, 4.415, 20.029], [8.214, 4.453, 18.385], [1.901, 0.917, 22.152], [9.737, 6.167, 23.255], [1.669, 6.152, 18.153], [5.782, 4.416, 23.628], [9.622, 4.465, 19.863], [4.485, 6.165, 23.258], [5.736, 2.666, 21.674], [8.15, 0.979, 18.318], [6.891, 4.365, 19.984], [6.886, 7.901, 19.999], [3.339, 7.916, 23.68], [4.098, 2.626, 17.922], [0.532, 0.917, 23.623], [3.631, 7.302, 12.194], [0.586, 9.856, 15.343], [0.147, 6.13, 14.616], [0.221, 2.674, 19.584], [3.012, 9.667, 21.868], [8.261, 9.668, 21.871], [5.78, 7.916, 23.633], [10.451, 7.675, 12.804], [3.793, 5.867, 15.393], [6.937, 9.647, 18.081], [6.837, 2.949, 15.618], [5.548, 1.719, 15.312], [9.599, 7.995, 19.621], [8.46, 7.873, 16.176], [9.597, 0.824, 19.76], [10.348, 9.942, 12.597], [7.536, 9.688, 14.397], [4.027, 9.658, 18.184], [9.347, 6.092, 15.972], [4.98, 7.045, 14.794], [4.397, 0.964, 19.84], [9.283, 2.696, 18.152], [3.699, 2.256, 15.883], [0.646, 4.576, 13.559], [2.872, 5.038, 13.799], [8.567, 8.326, 12.003], [2.752, 0.59, 16.264], [0.693, 0.809, 13.457], [8.898, 9.734, 15.55]]}, "run_times": ["melt and quench of 2 cells with the learned potential PET-MAD, 64 runs (166 atoms): 2,204 to 5,526 s each on 4 vCPUs (AMD EPYC, Intel Xeon).", "r²SCAN relaxation, 127 runs (166 atoms): 460 to 5,782 s each on 16 vCPUs (AMD EPYC, Intel Xeon).", "HSE06 single point, 4 runs (166 atoms): 668 to 1,312 s each on 16 vCPUs (AMD EPYC, Intel Xeon)."]}